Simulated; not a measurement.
{"formula": "InMo4O6", "space_group": "P4/mbm", "property": "relaxed structure and formation energy", "method": {"name": "r²SCAN+U (U = 2.7 eV on Mo)", "program": "our DFT code", "known_error": "On oxides and halides with a U in our tests, it missed measured formation enthalpies by 0.03 eV per atom and volumes by 1% on average. Its competing phases and elements may have used any of our builds. Put on one zero, their energies agreed within 0.13 meV per atom in nine of ten, but about one magnetic run in fifty ended in another state."}, "notes": ["A learned potential took the relaxation's first steps, and DFT finished it. No distortion of lower symmetry was looked for, except any that an order of spins or orbitals brings, so the crystal may be unstable against one.", "The hull is built from a list of measured and predicted phases of these elements, in the same method. Most of those were relaxed by a learned potential and then loosely by DFT, which in a few left the potential's cell as it was.", "The energies of the metals with a U, and of O₂, F₂ and Cl₂, each have a shift that is fitted to measured formation enthalpies.", "The states at the Fermi level are averaged over about 0.1 eV.", "A label such as Mo1 counts that element's sites, in the structure's order.", "The formation energy is relative to tetragonal In, Mo's fitted energy and O₂'s fitted energy.", "Our list of phases has no other structure of this formula, so none was compared.", "In r²SCAN+U, our DFT code puts Mo₂O₃, of which our lists have no measured sample, 0.2 eV per Mo below a mixture of Mo and MoO₂, with the metal at its fitted energy. VASP, whose U acts on other orbitals, puts it 0.1 eV above. So the energy of a reaction in which trivalent Mo changes its valence is unsure by a few tenths of an eV per Mo, which can bear on the energy above the hull.", "r²SCAN+U can choose the wrong magnetic order, or give one to a crystal that really has none."], "caution": "Some of these results are doubtful; see the notes after them.", "structure": {"cell": {"a": 9.75, "c": 3.051}, "sites": [["In", "2a", 0, 0, 0], ["Mo", "4g", 0.1036, 0.6036, 0], ["Mo", "4h", 0.3488, 0.8488, 0.5], ["O", "4h", 0.2014, 0.7014, 0.5], ["O", "8i", 0.0457, 0.2452, 0]], "relaxed_in": "r²SCAN+U (U = 2.7 eV on Mo)", "before_relaxation": {"source": "a calculated one from the Open Quantum Materials Database", "space_group": "P4/mbm", "cell": {"a": 9.74, "c": 2.845}, "sites": [["In", "2a", 0, 0, 0], ["Mo", "4g", 0.1013, 0.6013, 0], ["Mo", "4h", 0.3583, 0.8583, 0.5], ["O", "4h", 0.2075, 0.7075, 0.5], ["O", "8i", 0.0431, 0.241, 0]]}}, "values": {"formation_energy_eV_per_atom": -1.474, "energy_above_hull_meV_per_atom": 279, "band_gap_eV": 0.0, "states_at_fermi_level_per_eV_per_atom": 0.14, "unenhanced_sommerfeld_coefficient_mJ_per_K2_per_mol_of_atoms": 0.33, "density_g_per_cm3": 6.81, "volume_Å3_per_atom": 13.18, "magnetic_order": "antiferromagnetic", "kind_of_order_is_decided_in_this_method": true, "net_moment_μB_per_formula_unit": 0.0, "dimensions_of_bonding": 3, "is_polar": false, "nearest_neighbours_Å": {"Mo–O": 2.03, "In–O": 2.43}, "neighbours": {"In": "4 O at 2.43 Å and 2 In at 3.05 Å [InO₄ square]", "Mo1": "4 O (2 at 2.04 and 2 at 2.07 Å) and 7 Mo (1 at 2.86, 4 at 2.95 and 2 at 3.05 Å)", "Mo2": "5 O (1 at 2.03 and 4 at 2.10 Å) and 4 Mo at 2.95 Å [MoO₅ square pyramid]", "O1": "3 Mo (1 at 2.03 and 2 at 2.04 Å)", "O2": "3 Mo (1 at 2.07 and 2 at 2.10 Å) and 1 In at 2.43 Å"}, "shortest_distances_of_other_pairs_Å": {"In–Mo": 3.99}, "lowest_mixture_of_other_formulas": [{"formula": "Mo2O3", "space_group": "R-3c", "share_of_atoms": 0.682, "formation_energy_eV_per_atom": -1.926, "structure_is_by_analogy": true}, {"formula": "In2O3", "space_group": "Ia-3", "share_of_atoms": 0.227, "formation_energy_eV_per_atom": -1.94, "structure_is_from": "the Materials Project"}, {"formula": "Mo", "share_of_atoms": 0.091}], "energy_above_that_mixture_meV_per_atom": 279}, "notes_on_the_results": {"notes": ["Through its 4 O, In shares corners with 12 Mo. Through its 4 O, Mo1 shares corners with 2 In and 8 Mo (Mo–O–Mo 90 to 131°). Through its 5 O, Mo2 shares edges with 2 Mo, and corners with 4 In and 6 Mo (Mo–O–Mo 90 to 131°).", "The lowest calculated mixture of competing phases rests on the fitted energy of Mo, with which that metal's compounds are usually off by 0.1 eV for each of its atoms, and seldom by over 0.3. Alloys and other metal-rich compounds of Mo are left out in r²SCAN+U, and one of them might lower the mixture.", "In its magnetic order, a distortion strains the crystal by up to 0.6% and shifts atoms by up to 0.07 Å, which is averaged out in the structure that is given. Before that averaging, half of Mo1 has 4 O (1 at 2.00, 1 at 2.05 and 2 at 2.08 Å) and half has 4 O (1 at 2.01, 2 at 2.07 and 1 at 2.09 Å); half of Mo2 has 5 O (1 at 2.05, 2 at 2.08 and 2 at 2.12 Å) and half has 5 O (1 at 2.01, 2 at 2.09 and 2 at 2.11 Å).", "Occupations of the d shells' natural orbitals, out of 1 for each spin, with U = 2.7 eV on Mo: Mo1, majority 0.89 × 2, 0.69, 0.45, 0.38 and minority 0.35, 0.32, 0.22, 0.20, 0.17; Mo2, majority 0.97, 0.92, 0.71, 0.42, 0.32 and minority 0.34, 0.29, 0.20, 0.15, 0.14.", "The electrons with a U may settle in several states, and this is the lowest that a search found in this cell.", "A U works against bonds between atoms of Mo or W, and favours moments in their place. In our tests the U stretched the Mo–Mo pairs of four halides 0.6 to 0.7 Å beyond their measured lengths, which r²SCAN alone missed by 0.2 to 0.3. It stretched two other crystals' by 0.2, and left several as they were. In this crystal, atoms of Mo or W have moments, and their polyhedra share edges or faces. Not all such neighbours really bond. But if these do, their moments, their couplings and the gap may be false, and a form with shorter bonds may be more stable. An oxide may also seem much more stable than it is: of 36 with such moments, the U lowered the energy above the hull in 28, and by over 100 meV per atom in 11.", "The crystal comes out as a metal with its U, which suits insulators: a U favours moments, and an order of charges or orbitals that would open a gap can be missed."]}, "run_times": {"relaxation_and_ground_state": ["The learned potential PET-MAD, first guess at the structure, which DFT may not use (22 atoms): 16 s on 4 vCPUs (AMD EPYC).", "Our DFT code, r²SCAN+U single point, 4 runs (22 atoms, spin-polarised): from 1.8 min (90 k-points, light settings) to 3.5 min (32 k-points) on 4 vCPUs, summing to 9.5 min.", "Our DFT code, r²SCAN+U single point, 13 runs (22 atoms, 90 k-points, spin-polarised, light settings): 92 s to 5.9 min each on 16 vCPUs, summing to 35 min.", "Our DFT code, r²SCAN+U single point, 2 runs (22 atoms, 90 k-points, spin-polarised, light settings): 31 to 54 s each on one H100 GPU.", "Our DFT code, r²SCAN+U search for the lowest filling of the orbitals, 3 runs (spin-polarised, light settings): from 2.5 min (44 atoms, 6 k-points) to 8.2 min (22 atoms, 10 k-points) on 4 vCPUs, summing to 14 min.", "Our DFT code, r²SCAN+U single point, 86 runs: from 12 s (22 atoms, 32 k-points, spin-polarised) to 9.1 min (22 atoms, 90 k-points, spin-polarised, light settings) on 4 vCPUs, summing to 2.5 h.", "Our DFT code, r²SCAN+U single point, 4 runs (44 atoms, spin-polarised, light settings): from 4 s (12 k-points) to 8 s (45 k-points) on one H100 GPU, summing to 22 s.", "Our DFT code, r²SCAN+U single point, 18 runs (spin-polarised): from 11 s to 2.8 min (both of those: 22 atoms, 81 k-points, light settings) on 16 vCPUs, summing to 13 min.", "Our DFT code, r²SCAN+U relaxation, 8 runs (spin-polarised): from 72 s (22 atoms, 320 k-points, 4 steps) to 8.7 min (44 atoms, 192 k-points, 5 steps) on 16 vCPUs, summing to 30 min.", "Our DFT code, r²SCAN+U relaxation, 4 runs (22 atoms): from 36 s (144 k-points, 6 steps) to 2.9 min (126 k-points, 11 steps) on 4 vCPUs, summing to 7.2 min.", "Our DFT code, r²SCAN+U relaxation, 3 runs (spin-polarised): from 8 s (22 atoms, 120 k-points, 9 steps) to 21 s (44 atoms, 81 k-points, 14 steps) on one H100 GPU, summing to 45 s.", "Our DFT code, r²SCAN+U single point, with its SCF unconverged, 11 runs (22 atoms, 90 k-points, spin-polarised, light settings): 4.3 to 18 min each on 4 vCPUs, summing to 1.9 h.", "Our DFT code, r²SCAN+U single point with band energies (44 atoms, 192 k-points, bands at 269 k-points, spin-polarised): 3.3 min on 16 vCPUs (AMD EPYC).", "Together these used 41 vCPU-hours and 2.5 min of an H100."]}}